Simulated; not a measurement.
{"step": "HfH(cyclo[CCHCHCHCH])Cp(NH)Cl* → Hf(cyclo[CCHCHCHCH])Cp(NH)Cl* + H*", "abbreviations": {"Cp": "cyclopentadienyl, C5H5"}, "face": "HfN(100)", "about": "Part of a network of reactions for the thermal atomic layer deposition of HfN on itself. The slab was cut from the crystal at rev-vdW-DF2's lattice (a = 4.529 Å), and is 6.9 Å thick, with its lowest 50% of atoms held and Hf and N outermost. In rev-vdW-DF2 it had the lowest surface energy of 6 endings with the film's own formula, of 6 low-index faces that aren't polar, each in its smallest cell. In rev-vdW-DF2's tests of this slab with Cl, CO and an adatom, a finer k-mesh than the energies' moved an energy of adsorption by up to 0.02 eV (1.1%), a wider cell (where the site was the same) by 0.01 eV (0.6%), and more held layers by 0.07 eV (3.0%), where the percentages are of those energies' mean size. Its low work function can bring the program's warning of density in the vacuum, but 7.5 Å more vacuum moved the energies of NH₃, NH₂ and Br by at most 0.001 eV (0.1% of their binding). Vibrations are taken on a rigid slab, so by the reduced mass the stretch of a bond to one of its N, other than H's, can be a quarter or more too low.", "method": "Plane-wave PAW DFT in our DFT code. rev-vdW-DF2 made the structures and vibrations, from starts that learned potentials proposed, and r²SCAN+rVV10, optB88-vdW and RPBE are single points on those structures. optB88-vdW is close kin to rev-vdW-DF2, so their agreement shows little, and RPBE has no dispersion, so it binds large fragments too weakly. A star marks what is adsorbed. Each fragment is alone in its cell on a clean face, where a film that grows is crowded and rough. Energies are electronic, with no zero-point energy unless they say so. The slab is Hf60N60, with its lowest 60 atoms held, in a cell of 1.54 nm² by 27.5 Å, with a dipole correction. Its k-mesh is 2×2 shifted for structures and 3×3 shifted for energies, which are extrapolated from a Gaussian smearing of 0.2 eV. Each energy had a search for lower electronic states. rev-vdW-DF2's also tested for a magnet, and the other methods have spin only where it found one. Wavenumbers are with the slab held still, so by the reduced mass the stretch of a bond to one of its atoms is too low, by up to about half where that atom is much the lighter. Reactants and products are each at their lowest found, and apart, from runs that aren't among those timed here. Atoms count as bonded within 1.22 times the sum of their covalent radii plus 0.1 Å, and hollows of different stacking aren't told apart.", "search": "The learned potential PET-MAD began 18 scans and 40 guesses with the bonds half made, and refined the lowest, which it also tried at 24 other places. Another learned potential climbed from 32 copies of the lowest tops. DFT tried 3 of the lowest paths, and a lower one may exist. Moves between sites and conformers are taken to be faster than the step. One calculator jumped between all these structures, which is the likely cause of any warning on its trajectory's energy.", "known_errors": ["Against 15 barriers of small molecules on Ru, Rh, Ir and NiAl, derived from measurements (three are those of functionals that match molecular beams, one of them RPBE), the mean absolute error was 0.41 eV (46% of the mean size) in rev-vdW-DF2, 0.50 (55%) in r²SCAN+rVV10, 0.35 (39%) in optB88-vdW and 0.16 (18%) in RPBE. On average rev-vdW-DF2 put the 7 from the gas 0.56 eV (77%) too low, the 5 splittings on the surface 0.29 eV (31%) too low and the 3 recombinations 0.28 eV (22%) too high. In rev-vdW-DF2, 29 differences between them of over 0.2 eV (0.87 on average) were 58% off, and 86% had the right sign. So rev-vdW-DF2 missed our pass mark (0.2 eV and 25%, with differences under 50% off and 85% right in sign). RPBE met it. Trends between faces are barely tested. No measured case had a halogen, a precursor or a large ligand, or was on Mo or a silicide.", "In all 26 whole reactions that were checked against tabulated enthalpies (of metal halides, carbonyls and RuO₄), all four methods put the way from the gaseous precursor to the film too far uphill, by a mean 1.6 to 1.9 eV a molecule (47% to 57% of the mean size). Their spread doesn't show this error, and how it's shared among the steps is unknown.", "A random 162 steps were searched again on PET-MAD alone, about three times as hard and from another seed. In rev-vdW-DF2 its top was over 0.1 eV lower (about 14% of a typical barrier) in 24, and that much higher in 11. Only 10 of the lower ones were converged saddles that lead to the products, and those were at most 0.5 eV lower.", "As a test of the program alone, VASP made r²SCAN+rVV10 single points on the same structures for 1099 steps of smaller fragments without spin. Its barriers differed from our DFT code's by a mean 0.004 eV (0.6% of their mean size), and by at most 0.03."], "outcome": "The top is a saddle that was converged on DFT's forces, with a negative curvature along its mode. DFT relaxations from its two sides gave the structures before and after it. Those could stop at 0.05 eV/Å, so either may be a shelf and no true minimum.", "top_above_the_reactants_eV": {"rev-vdW-DF2": 0.95, "r²SCAN+rVV10": 1.01, "optB88-vdW": 0.96, "RPBE": 1.01, "range": "0.06 eV, 6% of their mean size (0.06 eV without RPBE)"}, "reaction_energy_eV": {"rev-vdW-DF2": 0.74, "r²SCAN+rVV10": 0.77, "optB88-vdW": 0.72, "RPBE": 0.53, "range": "0.24 eV, 35% of their mean size (0.05 eV without RPBE)", "signs": "agree"}, "rates": {"about": "By transition-state theory, at kT/h over the highest in free energy of the top and the two sides, with no tunnelling, diffusion or count of equivalent paths. Where two fragments meet, a constant is per site, and is to be multiplied by both coverages. The adsorbate's atoms vibrate harmonically on a rigid slab, with imaginary modes and those under 50 cm⁻¹ raised to that, which understates the entropy of what is loosely bound.", "°C": [200, 300, 400], "forward": {"rev-vdW-DF2_zero_point_change_to_the_top_eV": -0.05, "rev-vdW-DF2_prefactor_over_the_top_at_300_°C_per_s": "2.0e+12", "log10_rate_constant_per_s": {"rev-vdW-DF2": [2.7, 4.4, 5.6], "r²SCAN+rVV10": [2.0, 3.8, 5.1], "optB88-vdW": [2.6, 4.3, 5.5], "RPBE": [2.0, 3.9, 5.1], "range": [0.7, 0.6, 0.5], "range_without_RPBE": [0.7, 0.6, 0.5]}}, "backward": {"rev-vdW-DF2_zero_point_change_to_the_top_eV": -0.01, "rev-vdW-DF2_prefactor_over_the_top_at_300_°C_per_s": "5.3e+11", "log10_rate_constant_per_s": {"rev-vdW-DF2": [9.7, 10.1, 10.3], "r²SCAN+rVV10": [9.3, 9.7, 10.0], "optB88-vdW": [9.3, 9.7, 10.0], "RPBE": [6.8, 7.6, 8.2], "range": [2.9, 2.5, 2.1], "range_without_RPBE": [0.4, 0.4, 0.3]}}}, "in_rev-vdW-DF2": {"apart": {"HfH(cyclo[CCHCHCHCH])Cp(NH)Cl*": "Hf to 4 Hf and 1 N; C to 1 Hf (×2); Cl to 1 Hf; H to 1 Hf; N to 1 Hf", "Hf(cyclo[CCHCHCHCH])Cp(NH)Cl*": "Hf to 2 Hf; C to 1 Hf (×2); Cl to 1 Hf; N to 1 Hf", "H*": "H to 1 Hf"}, "along_the_path": {"before": {"eV_against_the_top_on_the_structures_mesh": -0.92, "parting_Hf1–H22_Å": 2.06, "bonded": "Hf to 4 Hf and 1 N; C to 1 Hf (×2); Cl to 1 Hf; H to 1 Hf; N to 1 Hf"}, "top": {"eV_against_the_top_on_the_structures_mesh": 0.0, "parting_Hf1–H22_Å": 3.66, "bonded": "Hf to 4 Hf and 1 N; C to 1 Hf (×3); Cl to 1 Hf; H to 2 Hf; N to 1 Hf"}, "after": {"eV_against_the_top_on_the_structures_mesh": 0.0, "parting_Hf1–H22_Å": 3.73, "bonded": "Hf to 4 Hf and 1 N; C to 1 Hf (×3); Cl to 1 Hf; H to 2 Hf; N to 1 Hf"}}, "at_the_top": {"bonds_to_the_slab_Å": {"Hf1–N(s)": [2.38], "Hf1–Hf(s)": [3.24, 3.25, 3.54, 3.72], "C12–Hf(s)": [2.29], "C13–Hf(s)": [2.84], "C19–Hf(s)": [2.84], "Cl21–Hf(s)": [2.51], "H22–Hf(s)": [2.09, 2.28], "N23–Hf(s)": [2.09]}, "own_bonds_Å": {"Hf1–C2": 2.53, "Hf1–C4": 2.55, "C2–C4": 1.42, "Hf1–C6": 2.57, "C4–C6": 1.42, "Hf1–C8": 2.56, "C6–C8": 1.42, "Hf1–C10": 2.53, "C2–C10": 1.42, "C8–C10": 1.42, "Hf1–C12": 2.41, "C12–C13": 1.45, "C13–C15": 1.42, "C15–C17": 1.42, "C12–C19": 1.45, "C17–C19": 1.42, "Hf1–Cl21": 2.81, "Hf1–N23": 2.01}, "bader_charge_e": -1.98, "bader_charges_e": {"Hf1": 2.05, "C2": -0.16, "C4": -0.16, "C6": -0.12, "C8": -0.14, "C10": -0.15, "C12": -0.61, "C13": -0.18, "C15": -0.13, "C17": -0.13, "C19": -0.18, "Cl21": -0.73, "N23": -1.41}, "work_function_eV": {"clean": 2.87, "with_it": 3.45}, "d_band_centre_of_the_bonded_atoms_when_clean_eV": 1.44, "largest_move_of_a_slab_atom_Å": 0.29, "wavenumbers_cm-1": "43 62 69 72 85 98 108 115 140 148 177 191 225 238 248 252 263 272 286 368 496 516 586 594 601 604 653 709 717 732 783 795 801 812 814 816 832 834 836 841 881 907 990 1006 1007 1018 1036 1038 1058 1060 1093 1123 1129 1242 1251 1317 1364 1366 1380 1384 1428 1436 3031 3040 3083 3100 3130 3134 3147 3156 3163 3434", "structure_Å": "Hf1 0.00 0.00 2.56; C2 0.06 -1.45 4.63; H3 0.41 -2.47 4.50; C4 -1.28 -1.01 4.53; H5 -2.14 -1.63 4.29; C6 -1.30 0.39 4.75; H7 -2.18 1.03 4.75; C8 0.03 0.82 4.98; H9 0.35 1.84 5.18; C10 0.88 -0.32 4.91; H11 1.96 -0.32 5.03; C12 -2.09 1.13 2.20; C13 -3.43 0.59 2.37; H14 -3.64 -0.48 2.44; C15 -4.34 1.63 2.70; H16 -5.38 1.50 2.98; C17 -3.61 2.85 2.71; H18 -4.00 3.83 3.00; C19 -2.26 2.56 2.39; H20 -1.42 3.25 2.49; Cl21 2.28 -1.64 2.49; H22 -2.41 -2.58 1.58; N23 1.18 1.59 2.23; H24 1.61 2.19 2.93; Hf(s) -1.73 0.87 -0.05; Hf(s) 1.41 1.63 0.15; Hf(s) -1.01 -2.29 0.05; Hf(s) 2.21 -1.51 -0.02; N(s) 0.22 -0.32 0.21; Hf(s) -4.77 0.11 -0.08; Hf(s) -2.47 3.94 -0.08; Hf(s) -3.95 -3.02 -0.03"}}, "notes": ["Whatever has over nine atoms other than H is in a wider cell than the rest. Each energy is taken against its own cell's clean slab."], "doubts": ["Some of these results are doubtful; see the notes after them."], "notes_on_the_results": {"doubts": ["On a rigid slab the saddle has no imaginary mode, so its lowest one is left out of the rates."]}, "run_times": ["a search for a fragment's poses with the learned potential PET-MAD (144 atoms): 1,897 s on 16 vCPUs (Intel Xeon).", "a search for a step's saddles with the learned potential PET-MAD (144 atoms): 3,699 s on 16 vCPUs (Intel Xeon).", "rev-vdW-DF2 search for a saddle and its ends in our DFT code, with the learned potential PET-MAD choosing the steps, 2 runs (144 atoms): 2,768 to 2,954 s each on 16 vCPUs (AMD EPYC, Intel Xeon).", "rev-vdW-DF2 relaxation of a slab in our DFT code (120 atoms): 125 s on 16 vCPUs (AMD EPYC).", "a run of our DFT code that needed more memory, 2 runs (120 to 144 atoms): 267 to 345 s each on 16 vCPUs (AMD EPYC).", "rev-vdW-DF2 single point on a slab in our DFT code, with a search for lower electronic states, 2 runs (120 to 144 atoms): 892 to 1,102 s each on 32 vCPUs (AMD EPYC, Intel Xeon).", "r²SCAN+rVV10 single point on a slab in our DFT code, with a search for lower electronic states, 2 runs (120 to 144 atoms): 994 to 1,180 s each on 16 vCPUs (Intel Xeon).", "optB88-vdW single point on a slab in our DFT code, with a search for lower electronic states, 2 runs (120 to 144 atoms): 323 to 383 s each on 16 vCPUs (Intel Xeon).", "RPBE single point on a slab in our DFT code, with a search for lower electronic states, 2 runs (120 to 144 atoms): 210 to 226 s each on 16 vCPUs (AMD EPYC, Intel Xeon).", "rev-vdW-DF2 single point on a slab in our DFT code, with a search for lower electronic states (120 atoms): 122 s on 16 vCPUs (AMD EPYC).", "searches for saddles and their ends with a learned potential, and not DFT (144 atoms): 29 s on one shared H100.", "rev-vdW-DF2 force constants of an adsorbate by finite differences in our DFT code, 4 runs (144 atoms): 2,049 to 6,156 s each on 16 vCPUs (Intel Xeon)."]}